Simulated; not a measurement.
{"title": "The resistivity that dilute In adds to CoSi", "method": "Plane-wave PAW DFT in our DFT code, at 570 eV with a Fermi–Dirac smearing of 0.1 eV. In a small cell of 64 sites, r²SCAN relaxed each defect from one or more shaken starts with no symmetry, and the lowest end was searched for lower electronic and magnetic states in each functional but LAK, which is run without spin, and only where r²SCAN finds no moment. A moment that gains under 0.01 eV is dropped. That form, and up to two within 0.2 eV of it, were then relaxed with their symmetry held in a large cell of 216 sites at the crystal's own lattice, which chose between them. The resistivity is that of a lone defect in the infinite metal, to all orders in the large cell's self-consistent potential (on 5×5×5 k-points), and is averaged over its equivalent sites and orientations. One at.% is one defect for each 100 of the crystal's atoms. The final runs, which give the resistivities, moments and energies (but for those of the next lowest ends), have a smearing of 0.03 eV instead, unless a doubt says otherwise. They start from the structures and moments that were found with 0.1 eV, and have no spin where there were no moments. PBEsol, RPBE and LAK take the same structure, scaled to their own volume of the crystal. It's the cold, dilute limit, with no phonons, clusters or Kondo effect, and with no spin–orbit coupling unless that is named.", "our tests": "In our r²SCAN tests on about ten symmetric defects in six good metals, a denser mesh or a smearing of 0.04 eV changed the resistivity by at most 2%, and a cell of half the size by at most 4% (or 5% for one very weak scatterer). On 28 impurities' places, about twice as many fresh starts of the same kinds found nothing lower by more than about 0.01 eV, but other kinds of start often did. The functionals' spread is no bound on the error. In the cases that have a smearing of 0.03 eV and a denser mesh, one or three fewer divisions changed about 1,000 resistivities with no moment by a median 0.1%, and none by over 10%. Of those with a moment, they changed 2 of 164 in compounds by over 10%, and 8 of 57 in elements. In nonmagnetic hosts they changed the cells' moments by a median 6%, and about one in six by over 20%. The lab check had a smearing of 0.1 eV. Where H, B, C, N, O, F, P, S, Cl or Ar stands for a host atom, it was also searched from farther off that site. That found a lower form or pair at about one site in five, as their records say. Other guests had that search only in a few roomy hosts. About 600 of the searched sites also had a wider search in VASP, which led to a still lower form or pair at about 4% of them, so some of the rest probably have one too.", "lab check": "This method passed its lab check on elemental metals. The main method differed from the measured residual resistivities of 67 solutes and vacancies, in 12 elemental metals, by 30% on average, where our limit for passing is 35%. The 6 vacancies were off by a factor of 1.6 on average (5 too high), and the 12 solutes in cobalt by a factor of 1.6 on average (11 too low). The worst was a magnetic solute, too low by a factor of 4.9 in r²SCAN, but within a quarter in three other functionals. The main method differed from 6 less certain values, among them Ru's only two, by a factor of 2.3 on average. We found no measurement for Rh, Ir or a compound.", "host": {"formula": "CoSi", "structure": "B20", "space group": "P2_13 (198)", "a, b and c in r²SCAN, Å": [4.383, 4.383, 4.383]}, "defects": [{"defect": "In on the Co site", "the added resistivity in the dilute limit, in µΩ·cm per at.%, as a mean over directions": {"r²SCAN": 1610.0, "PBEsol": 1290.0, "RPBE": 1250.0, "LAK": 2060.0}, "the methods' range, as % of their mean": 52, "that resistivity from the small cell, in r²SCAN": {"relaxed": 2930.0, "with the host's atoms left on their sites": 3170.0}, "the relaxed defect, in r²SCAN": {"nearest atoms' distances from it, Å (and those of their sites in the perfect crystal)": ["1 Si at 2.53 (2.36)", "3 Si at 2.56 (2.34)", "3 Co at 2.61 (2.67)", "3 Si at 2.62 (2.35)", "3 Co at 2.70 (2.73)"], "largest move of a host atom, Å": 0.27, "distance from the site's middle, Å": 0.07, "swelling of the crystal at a fixed number of sites, Å³, from the stress": 14.3, "Bader charge, e": 0.46, "host atoms' median Bader charges, e": {"Co": -0.53, "Si": 0.53}}, "search": {"starts": 1}, "doubts": ["Some of these results are doubtful; see the notes after them."], "notes_on_the_results": {"doubts": ["Defects add very much in this crystal, as they do in semimetals. The value is only the slope at vanishing concentration, with the pure, cold crystal's Fermi level. A whole at.% would shift and blur the bands, and may add far less, as it may at room temperature.", "The small cell's value is 82% higher, so the large one's may not have converged.", "Its r²SCAN energy of formation is about 0.6 eV lower than in the small cell, and so may not have converged.", "In r²SCAN, PBEsol, RPBE and LAK the program warns that the defect's disturbance fills the supercell."]}}, {"defect": "In on the Si site", "the added resistivity in the dilute limit, in µΩ·cm per at.%, as a mean over directions": {"r²SCAN": 170.0, "PBEsol": 119.0, "RPBE": 127.0, "LAK": 265.0}, "the methods' range, as % of their mean": 86, "that resistivity from the small cell, in r²SCAN": {"relaxed": 176.0, "with the host's atoms left on their sites": 60.9}, "the relaxed defect, in r²SCAN": {"nearest atoms' distances from it, Å (and those of their sites in the perfect crystal)": ["1 Co at 2.45 (2.31)", "3 Co at 2.46 (2.30)", "3 Co at 2.53 (2.41)", "3 Si at 2.74 (2.71)", "3 Si at 2.76 (2.72)"], "largest move of a host atom, Å": 0.15, "swelling of the crystal at a fixed number of sites, Å³, from the stress": 10.3, "Bader charge, e": 0.53, "host atoms' median Bader charges, e": {"Co": -0.53, "Si": 0.53}}, "search": {"starts": 1}, "doubts": ["Some of these results are doubtful; see the notes after them."], "notes_on_the_results": {"doubts": ["Defects add very much in this crystal, as they do in semimetals. The value is only the slope at vanishing concentration, with the pure, cold crystal's Fermi level. A whole at.% would shift and blur the bands, and may add far less, as it may at room temperature."]}}], "where it sits": {"about": "Each place's energy over the lowest one's, in eV, with any host atom that it replaces returned to the crystal. Vibrations are left out, and this doesn't say how much dissolves. The energies depend on the host's chemical potentials, and are given at the two outer bounds, where one of its own point defects costs nothing. A compound that forms a second phase first can stop an eV or more short of either. A functional is left out if those defects lack it, or if in it they would form by themselves. A place that is lowest at both bounds is lowest at any composition, and otherwise these don't settle it.", "at the bound that is rich in Co": {"on the Co site": {"r²SCAN": 3.66, "PBEsol": 4.08, "RPBE": 3.63}, "on the Si site": {"r²SCAN": 0.0, "PBEsol": 0.0, "RPBE": 0.0}}, "at the bound that is rich in Si": {"on the Co site": {"r²SCAN": 0.41, "PBEsol": 0.07, "RPBE": 0.25}, "on the Si site": {"r²SCAN": 0.0, "PBEsol": 0.0, "RPBE": 0.0}}, "halfway between those": {"on the Co site": {"r²SCAN": 2.04, "PBEsol": 2.08, "RPBE": 1.94}, "on the Si site": {"r²SCAN": 0.0, "PBEsol": 0.0, "RPBE": 0.0}}}, "series": ["The resistivity of In in place of an atom in conductors for wiring (those whose own defects typically add over 60 µΩ·cm per at.%)", "The resistivity of foreign atoms on the Co site of CoSi", "The resistivity of foreign atoms on the Si site of CoSi"], "structures, in r²SCAN": {"crystal": {"primitive vectors, Å": [[4.3829, 0.0, 0.0], [0.0, 4.3829, 0.0], [0.0, 0.0, 4.3829]], "atoms, Å": ["Co 0.6382 0.6382 0.6382", "Co 1.5533 3.7447 2.8296", "Co 3.7447 2.8296 1.5533", "Co 2.8296 1.5533 3.7447", "Si 3.6974 3.6974 3.6974", "Si 2.877 0.6855 1.5059", "Si 0.6855 1.5059 2.877", "Si 1.5059 2.877 0.6855"], "supercell, in primitive vectors": [[3, 0, 0], [0, 3, 0], [0, 0, 3]]}, "In on the Co site": {"place in the crystal, Å": [0.638, 0.638, 0.638], "nearest atoms, from there": ["In 0.04 0.04 0.04", "Si -1.422 -1.422 -1.422", "Si 0.087 0.921 -2.365", "Si 0.921 -2.365 0.087", "Si -2.365 0.087 0.921", "Co 2.149 0.927 -1.222", "Co 0.927 -1.222 2.149", "Co -1.222 2.149 0.927", "Co 0.883 -1.281 -2.16", "Co -2.16 0.883 -1.281", "Co -1.281 -2.16 0.883", "Si 2.479 0.046 0.994", "Si 0.046 0.994 2.479", "Si 0.994 2.479 0.046", "Si 3.05 -1.326 -1.315", "Si -1.315 3.05 -1.326", "Si -1.326 -1.315 3.05", "Co 0.919 3.121 -2.208", "Co 3.121 -2.208 0.919", "Co -2.208 0.919 3.121", "Co 0.917 3.139 2.235", "Co 3.139 2.235 0.917", "Co 2.235 0.917 3.139", "Si 0.034 -3.542 -2.151", "Si -2.151 0.034 -3.542", "Si -3.542 -2.151 0.034"]}, "In on the Si site": {"place in the crystal, Å": [3.697, 3.697, 3.697], "nearest atoms, from there": ["In -0.008 -0.008 -0.008", "Co 1.404 1.404 1.404", "Co -2.282 0.044 -0.934", "Co 0.044 -0.934 -2.282", "Co -0.934 -2.282 0.044", "Co 0.062 -0.907 2.351", "Co -0.907 2.351 0.062", "Co 2.351 0.062 -0.907", "Si -2.219 -0.856 1.369", "Si -0.856 1.369 -2.219", "Si 1.369 -2.219 -0.856", "Si -0.808 1.409 2.219", "Si 2.219 -0.808 1.409", "Si 1.409 2.219 -0.808", "Co -3.055 1.32 1.327", "Co 1.327 -3.055 1.32", "Co 1.32 1.327 -3.055", "Si -0.82 -3.024 2.202", "Si -3.024 2.202 -0.82", "Si 2.202 -0.82 -3.024", "Si -0.831 -3.04 -2.21", "Si -3.04 -2.21 -0.831", "Si -2.21 -0.831 -3.04", "Co -2.139 0.046 3.511", "Co 0.046 3.511 -2.139", "Co 3.511 -2.139 0.046"]}}, "run_times": ["r²SCAN relaxation of the perfect crystal in our DFT code (8 atoms): 13 s on 8 vCPUs (AMD EPYC).", "r²SCAN relaxations from several starts, without symmetry, in our DFT code, 2 runs (64 atoms): 360 to 672 s each on 16 vCPUs (AMD EPYC, Intel Xeon 6975P-C).", "r²SCAN search for lower electronic states in our DFT code, 2 runs (64 atoms): 540 to 826 s each on 16 vCPUs (Intel Xeon 6975P-C, Intel Xeon Platinum 8488C).", "PBEsol stresses of the perfect crystal, for its volume, in our DFT code (8 atoms): 18 s on 8 vCPUs (AMD EPYC).", "PBEsol search for lower electronic states in our DFT code, 2 runs (64 atoms): 125 to 221 s each on 16 vCPUs (AMD EPYC, Intel Xeon 6975P-C).", "RPBE stresses of the perfect crystal, for its volume, in our DFT code (8 atoms): 19 s on 8 vCPUs (AMD EPYC).", "RPBE search for lower electronic states in our DFT code, 2 runs (64 atoms): 241 to 399 s each on 16 vCPUs (AMD EPYC, Intel Xeon).", "r²SCAN relaxation in our DFT code, 2 runs (216 atoms): 398 to 417 s each on 16 vCPUs (Intel Xeon 6975P-C).", "r²SCAN residual resistivity in our DFT code, 8 runs (64 to 216 atoms): 17 to 44 s each on one H100.", "r²SCAN single point on the perfect supercell in our DFT code, 2 runs (64 to 216 atoms): 18 to 170 s each on 16 vCPUs (Intel Xeon).", "r²SCAN single point on the perfect supercell in our DFT code (216 atoms): 10 s on one H100.", "PBEsol residual resistivity in our DFT code, 4 runs (216 atoms): 29 to 70 s each on one H100.", "PBEsol single point on the perfect supercell in our DFT code (216 atoms): 205 s on 16 vCPUs (Intel Xeon).", "PBEsol single point on the perfect supercell in our DFT code (216 atoms): 46 s on one H100.", "RPBE residual resistivity in our DFT code, 4 runs (216 atoms): 31 to 74 s each on one H100.", "RPBE single point on the perfect supercell in our DFT code (216 atoms): 93 s on 16 vCPUs (Intel Xeon).", "RPBE single point on the perfect supercell in our DFT code (216 atoms): 13 s on one H100.", "LAK stresses of the perfect crystal, for its volume, in our DFT code (8 atoms): 24 s on 8 vCPUs (AMD EPYC).", "LAK residual resistivity in our DFT code, 4 runs (216 atoms): 45 to 80 s each on one H100.", "r²SCAN stresses of the perfect crystal, for its volume, in our DFT code (8 atoms): 35 s on 8 vCPUs (AMD EPYC)."]}